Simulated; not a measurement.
{"formula": "Li4ScOsO6", "space_group": "C2", "property": "band gap", "method": {"name": "HSE06, without phonons or spin–orbit coupling", "program": "dft", "known_error": "In our one test on a magnet of a 4d or 5d metal HSE06's gap was about 2 eV wider than the measured one, and in 44 magnetic insulators of 3d metals it missed by 0.7 eV on average."}, "notes": ["Whether the gap is direct is judged in the zone of the magnetic cell, which is twice as large as the crystal's primitive cell and folds its bands.", "Excitations within a partly filled d shell can absorb light far below this gap.", "Spin–orbit coupling, which is left out, may change this gap.", "The remaining notes are on the crystal's structure and ground state.", "The magnetic orders were compared without spin–orbit coupling, which is strong on Os, and can change which is lowest.", "r²SCAN can choose the wrong magnetic order, or give one to a crystal that really has none."], "structure": {"cell": {"a": 5.183, "b": 8.977, "c": 5.138, "beta": 109.54}, "sites": [["Li", "2a", 0, 0, 0], ["Li", "2a", 0, 0.317, 0], ["Li", "2a", 0, 0.6422, 0], ["Li", "2b", 0, 0.1554, 0.5], ["Sc", "2b", 0, 0.822, 0.5], ["Os", "2b", 0, 0.4882, 0.5], ["O", "4c", 0.2295, 0.6474, 0.737], ["O", "4c", 0.2369, 0.4857, 0.2682], ["O", "4c", 0.2383, 0.3344, 0.7343]], "relaxed_in": "r²SCAN", "starting_structure": "a calculated one from the Open Quantum Materials Database"}, "values": {"band_gap_eV": 2.79, "gap_type": "indirect", "least_direct_gap_eV": 2.9, "band_gap_with_spin_orbit_eV": null}, "ground_state": {"method": "r²SCAN", "program": "dft", "energy_above_hull_meV_per_atom": 5, "band_gap_eV": 1.52, "band_gap_with_spin_orbit_eV": 1.31, "magnetic_order": "antiferromagnetic"}, "notes_on_the_results": {"notes": ["HSE06 with spin–orbit coupling isn't set up here for magnets. The change that the coupling makes in r²SCAN would leave a gap of 2.57 eV, but what it does to this partly filled shell there needn't hold in HSE06."]}, "run_times": {"this_property": ["HSE06 single point with band energies (24 atoms, 32 k-points, bands at 1 k-point, spin-polarised): 50 s on 16 vCPUs (AMD EPYC)."]}}